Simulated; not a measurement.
{"formula": "NiRh2", "space_group": "Immm", "property": "plasma frequency and Fermi velocity", "method": {"name": "r²SCAN", "program": "The DFT code and BoltzTraP2 26.3.1", "known_error": "In our tests on 28 metals, its plasma frequencies missed the measured ones by 13% in the median and were mostly too high, most of all in the magnets Fe and FeSn, at 1.7 and 2.6 times the measured."}, "notes": ["BoltzTraP2 interpolated the bands from 2236 irreducible k-points. The sums over the Fermi surface are at 300 K, without spin–orbit coupling. The plasma frequency is Drude's, unscreened. All electrons are taken to have one mean free path λ, which isn't calculated. Correlations that make electrons heavier are left out.", "These are the figures of the magnetic order that is given, and can change much with that order.", "The remaining notes are on the crystal's structure and ground state.", "r²SCAN can give a metal moments that are too large, or that the real one lacks, and can choose the wrong order."], "structure": {"cell": {"a": 2.654, "b": 3.685, "c": 7.88}, "sites": [["Ni", "2a", 0, 0, 0], ["Rh", "4i", 0, 0, 0.3353]], "relaxed_in": "r²SCAN", "starting_structure": "a calculated one, made by putting other elements into a structure from the Materials Project or the Crystallography Open Database and relaxing it with the learned potential PET-OMat"}, "values": {"plasma_frequency_eV": 5.55, "rms_fermi_velocity_1e5_m_per_s": 3.29, "resistivity_times_mean_free_path_1e-16_ohm_m2": 6.15, "lowest_plasma_frequency_eV": 4.69, "highest_plasma_frequency_eV": 6.68, "resistivity_times_mean_free_path_along_best_axis_1e-16_ohm_m2": 4.47, "resistivity_times_mean_free_path_along_worst_axis_1e-16_ohm_m2": 8.5, "spin_polarisation_of_current_percent": -23}, "ground_state": {"method": "r²SCAN", "program": "dft", "energy_above_hull_meV_per_atom": 41, "magnetic_order": "ferromagnetic"}, "notes_on_the_results": {"notes": ["The plasma frequency is 6.68 eV along a, 5.06 along b and 4.69 along c, with a root mean square of 5.55.", "The resistivity times λ is 4.47 × 10⁻¹⁶ Ω m² along a, 6.82 along b and 8.50 along c, with a harmonic mean of 6.15.", "The mean plasma frequency is 3.44 eV for the majority spin and 4.35 eV for the minority spin, which add in squares. In these sums the two spins have 0.86 and 0.54 states per eV and atom, with root-mean-square velocities of 2.61 and 4.15 × 10⁵ m/s. With one relaxation time, the current's spin polarisation is 23%, in favour of the minority spin."]}, "run_times": {"this_property": ["r²SCAN single point with band energies, 7 runs (3 atoms, 7,776 k-points, spin-polarised): from 19 s (bands at 320 k-points) to 26 s (bands at 308 k-points) on 16 vCPUs (AMD EPYC), summing to 2.5 min.", "BoltzTraP2, band interpolation and Boltzmann transport, 3 runs (3 atoms, 16 bands): from 18 s (308 irreducible k-points) to 59 s (2,236 irreducible k-points) on 4 vCPUs (AMD EPYC), summing to 1.7 min.", "Together these used 48 vCPU-minutes."]}}